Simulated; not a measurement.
{"formula": "Rb3Ag2PbCl9", "space_group": "P-3m1", "property": "relaxed structure and formation energy", "method": {"name": "r²SCAN+rVV10", "program": "our DFT code", "known_error": "On compounds with a large volume per atom in our tests, it missed measured formation enthalpies by 0.06 eV per atom and volumes by 1.7% on average. Its competing phases and elements may have used any of our builds. Put on one zero, their energies agreed within 0.13 meV per atom in nine of ten, but about one magnetic run in fifty ended in another state."}, "notes": ["A learned potential took the relaxation's first steps, and DFT finished it. No distortion of lower symmetry was looked for, except any that an order of spins or orbitals brings, so the crystal may be unstable against one.", "The values with spin–orbit coupling rest on a further run, with no atom moved. All the others leave it out. In our tests on six compounds, our DFT code and VASP differed by 0.01 eV per atom on average in the coupling's effect on the formation energy.", "The hull is built from a list of measured and predicted phases of these elements, in the same method. Most of those were relaxed by a learned potential and then loosely by DFT, which in a few left the potential's cell as it was.", "In our tests the cohesive energies of 22 transition metals missed by 0.4 eV per atom on average, and a compound carries its elements' errors in proportion.", "Without spin–orbit coupling, which lowers free atoms of Tl, Pb, Bi and Po, the cohesive energy is too high.", "The states at the Fermi level are averaged over about 0.1 eV.", "A label such as Rb1 counts that element's sites, in the structure's order.", "The formation energy is relative to bcc Rb, fcc Ag, fcc Pb and Cl₂ molecules.", "Our list of phases has no other structure of this formula, so none was compared."], "caution": "Some of these results are doubtful; see the notes after them.", "values": {"formation_energy_eV_per_atom": -1.479, "energy_above_hull_meV_per_atom": 37, "cohesive_energy_eV_per_atom": 3.06, "band_gap_eV": 0.0, "states_at_fermi_level_per_eV_per_atom": 0.35, "unenhanced_sommerfeld_coefficient_mJ_per_K2_per_mol_of_atoms": 0.81, "density_g_per_cm3": 3.92, "volume_Å3_per_atom": 28.19, "magnetic_order": "none", "formation_energy_with_spin_orbit_eV_per_atom": -1.462, "band_gap_with_spin_orbit_eV": 0.0, "states_at_fermi_level_with_spin_orbit_per_eV_per_atom": 0.34, "dimensions_of_bonding": 3, "is_polar": false, "nearest_neighbours_Å": {"Ag–Cl": 2.55, "Pb–Cl": 2.67, "Rb–Cl": 3.51}, "neighbours": {"Rb1": "12 Cl (6 at 3.67 and 6 at 3.69 Å) [RbCl₁₂ cuboctahedron]", "Rb2": "12 Cl (3 at 3.51, 6 at 3.67 and 3 at 3.89 Å) [RbCl₁₂ cuboctahedron]", "Ag": "6 Cl (3 at 2.55 and 3 at 2.58 Å) [AgCl₆ octahedron]", "Pb": "6 Cl at 2.67 Å [PbCl₆ octahedron]", "Cl1": "2 Ag at 2.55 Å (180° apart) and 4 Rb (2 at 3.51 and 2 at 3.67 Å)", "Cl2": "1 Ag at 2.58 Å, 1 Pb at 2.67 Å (Ag–Cl–Pb 179°) and 4 Rb (2 at 3.67, 1 at 3.69 and 1 at 3.89 Å)"}, "lowest_mixture_of_other_formulas": [{"formula": "RbAgCl3", "space_group": "Pm-3m", "share_of_atoms": 0.667, "formation_energy_eV_per_atom": -1.366, "structure_is_from": "the Materials Project"}, {"formula": "RbPb2Cl5", "space_group": "P2_1/c", "share_of_atoms": 0.213, "formation_energy_eV_per_atom": -1.698, "structure_is_by_analogy": true}, {"formula": "Rb3PbCl5", "space_group": "Pnma", "share_of_atoms": 0.12, "formation_energy_eV_per_atom": -2.031, "structure_is_from": "the Materials Project"}], "energy_above_that_mixture_meV_per_atom": 37}, "structure": {"cell": {"a": 7.334, "c": 9.075}, "sites": [["Rb", "1a", 0, 0, 0], ["Rb", "2d", "1/3", "2/3", 0.3082], ["Ag", "2d", "1/3", "2/3", 0.8427], ["Pb", "1b", 0, 0, 0.5], ["Cl", "3e", 0.5, 0, 0], ["Cl", "6i", 0.1711, 0.8289, 0.6714]], "relaxed_in": "r²SCAN+rVV10", "before_relaxation": {"source": "a calculated one from the Alexandria database", "space_group": "P-3m1", "cell": {"a": 7.485, "c": 9.274}, "sites": [["Rb", "1a", 0, 0, 0], ["Rb", "2d", "1/3", "2/3", 0.3058], ["Ag", "2d", "1/3", "2/3", 0.8429], ["Pb", "1b", 0, 0, 0.5], ["Cl", "3e", 0.5, 0, 0], ["Cl", "6i", 0.1706, 0.8294, 0.6722]]}}, "notes_on_the_results": {"notes": ["Through its 6 Cl, Ag shares corners with 3 Ag (Ag–Cl–Ag 180°) and 3 Pb. Through its 6 Cl, Pb shares corners with 6 Ag. That count leaves out Rb.", "No lower state came from starting with parallel or opposed spins. The first, coarse run had moments, which died in the relaxation.", "Its Fermi level lies about 1.0 eV below a gap of about 2.6 eV, with 2 holes between them for every 15 atoms.", "In our runs, under 1% of the halogen-rich crystals that began from a measured structure were metals without moments. So the real crystal may distort, split its valences or take moments, and have a gap, though HSE06 seldom opened one in such a metal's own structure."]}, "run_times": {"relaxation_and_ground_state": ["The learned potential PET-MAD, first guess at the structure, which DFT may not use (15 atoms): 10 s on 4 vCPUs (AMD EPYC).", "Our DFT code, r²SCAN+rVV10 single point, 2 runs (15 atoms): 15 s (4×4×4 k-mesh, light settings) and 19 s (18 k-points, spin-polarised) on 4 vCPUs (Intel Xeon).", "Our DFT code, r²SCAN+rVV10 single point, 14 runs: from 6 s to 49 s (both of those: 30 atoms, 32 k-points, spin-polarised, light settings) on 16 vCPUs, summing to 4.5 min.", "Our DFT code, r²SCAN+rVV10 relaxation, 2 runs (15 atoms, 100 k-points, spin-polarised, 6 steps): 29 to 32 s each on 16 vCPUs (Intel Xeon).", "Our DFT code, r²SCAN+rVV10 single point with band energies (15 atoms, 135 k-points, bands at 74 k-points): 7 s on 16 vCPUs (AMD EPYC).", "Our DFT code, r²SCAN+rVV10 single point with density of states (15 atoms, 4×4×4 k-mesh, 8×8×8 k-mesh for the density of states): 26 s on 16 vCPUs (Intel Xeon).", "Our DFT code, r²SCAN+rVV10+SOC single point with density of states (15 atoms, 4×4×4 k-mesh, 8×8×8 k-mesh for the density of states): 27 s on 16 vCPUs (Intel Xeon).", "Together these used 1.8 vCPU-hours."]}}